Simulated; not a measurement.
{"formula": "La2MgCu4Al3", "space_group": "P-4m2", "property": "Bader charges", "method": {"name": "r²SCAN, with Bader's analysis of the density", "program": "our DFT code", "known_error": "In our tests on over 100 crystals, our DFT code's and VASP's mean charges of an element differed by 0.01 e in the median, and by about 0.3 e at most, in perchlorates, where our DFT code's match a calculation with all the electrons."}, "notes": ["Sites are numbered by element in the order of the structure's list, and are given only where an element's atoms differ by 0.05 e or more.", "A Bader charge is not an oxidation state: in a salt it's usually smaller, and in an alloy it also counts how the atoms share the space.", "Our own script averages the atoms' charges, and gives any maximum of the density on a bond between two like atoms of a non-metal or metalloid to those atoms.", "Electrons between the atoms, as in an electride, count as an atom's unless the density has a maximum there."], "values": {"mean_charges_e": {"La": 1.44, "Mg": 1.44, "Cu": -1.66, "Al": 0.77}, "charges_of_unlike_sites_e": {"Cu1": -1.33, "Cu2": -1.33, "Cu3": -2.0, "Al1": 0.5, "Al2": 0.91}, "mean_basin_volumes_Å3": {"La": 23.0, "Mg": 7.1, "Cu": 24.4, "Al": 14.0}}, "structure": {"cell": {"a": 4.414, "c": 9.887}, "sites": [["La", "2g", 0, 0.5, 0.2655], ["Mg", "1a", 0, 0, 0], ["Cu", "1c", 0.5, 0.5, 0.5], ["Cu", "1d", 0, 0, 0.5], ["Cu", "2g", 0, 0.5, 0.8678], ["Al", "1b", 0.5, 0.5, 0], ["Al", "2g", 0, 0.5, 0.6218]], "relaxed_in": "r²SCAN", "starting_structure": "a calculated one from the Alexandria database"}, "ground_state": {"method": "r²SCAN", "program": "our DFT code", "energy_above_hull_meV_per_atom": 49, "magnetic_order": "none"}, "run_times": {"this_property": ["Our DFT code, r²SCAN single point with Bader charges (10 atoms, 486 k-points): 51 s on 4 vCPUs (AMD EPYC)."]}}